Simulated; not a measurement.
{"reaction": "AlMe2(OAc) → AlMe2 + OAc", "what": "Loss of OAc from (acetato)dimethylaluminium as a radical, in the gas", "ligands": {"Me": "methyl", "OAc": "acetato"}, "about": "Each species is calculated as one uncharged molecule in vacuum, in its lowest form found, whatever its form in a real solid, liquid or vapour. Molecules are chosen to fill series, and some have never been made.", "series": ["Loss of OAc from MMe2(OAc) as a radical, in the gas", "Loss of X from AlMe2X as a radical, in the gas", "Loss of OAc from Al(OAc)Z2 as a radical, in the gas"], "method": {"program": "The DFT code, in Gaussian basis sets, with all electrons and scalar relativity (X2C).", "structures": "Shapes, conformers and spins were searched with the learned potential OrbMol-v2. The lowest few of each spin were then relaxed in PBE0-D3(BJ), which also gave the harmonic vibrations. That used x2c-TZVPPall on C and H, and the energies' basis on other atoms.", "energies": "Single points on those structures, each with a search for lower electronic states, in x2c-TZVPPall (quadruple zeta from K on) with added diffuse functions, and with no counterpoise correction. Open shells are unrestricted, and so is a singlet where that lowers it. Each species has the spin that is lowest in ωB97M-V, which is the main method. ωB97M(2) is a double hybrid.", "CCSD(T)": "On restricted Hartree–Fock orbitals, in x2c-TZVPPall, plus MP2's change on going to x2c-QZVPPall with added diffuse functions. Hf to Hg instead have cc-pwCVTZ-PP and cc-pwCVQZ-PP, with core potentials. The valence is correlated, with any shells just under it, and the rest is frozen. It isn't extrapolated to a complete basis. Where CCSD(T)'s reference wasn't Hartree–Fock's lowest determinant, both runs of MP2 kept that reference, by maximum overlap. ", "thermal_terms": "An ideal gas at 1 bar, of rigid rotors with PBE0-D3(BJ)'s unscaled harmonic vibrations. The entropy of modes under about 100 cm⁻¹ is damped by Grimme's formula. Only one conformer counts, so entropies and free energies of floppy molecules are rough. All the methods share these terms, and the spin–orbit shift.", "charges_and_bond_orders": "Intrinsic charges and spin populations come from the DFT code's own form of intrinsic atomic orbitals, and bond orders are Wiberg–Mayer indices in similar orbitals.", "spin_orbit_coupling": "Only degenerate radicals' first-order lowering is counted, from their PBE0 orbitals, or for a free atom from the DFT code's built-in PBE atom."}, "check_against_measurements": "This reaction counts as unchecked, as the check had too few cases like it. On 36 measured main-group bond enthalpies (nearly all to H, halogens or alkyls, and none of them to Ga or In), ωB97M-V is off by a mean of 10 kJ/mol (3.1%), and passes the marks that were set beforehand.", "check_of_the_search": "Of 139 random reactions that were searched again, with 2.5 times the effort and other random starts, 0 of 263 species and 2 of 32 saddles came out over 4 kJ/mol lower. The largest fall in a barrier was 41 kJ/mol (13%). The reaction enthalpies moved by a mean of 0.1 kJ/mol (0.04%). That leaves out 1 whose repeat hadn't ended.", "doubts": ["Some of these results are doubtful; see the notes after them."], "products_less_reactants": {"enthalpy_at_298_K_kJ_per_mol": {"ωB97M-V": 599.9, "PBE0-D3(BJ)": 557.0, "r²SCAN-D4": 546.1, "ωB97M(2)": 589.6, "CCSD(T)": 592.2}, "agreement": "The 5 values agree on its sign. They span 54 kJ/mol, or 9% of ωB97M-V's.", "its_parts_kJ_per_mol": {"ωB97M-V electronic energy": 613.8, "spin–orbit shift": 0.0, "PBE0-D3(BJ) zero-point energy": -16.6, "heating to 298 K": 2.6}, "PBE0-D3(BJ)_entropy_at_298_K_J_per_mol_K": 190, "ωB97M-V_Gibbs_energy_at_1_bar_kJ_per_mol": {"298 K": 543, "500 K": 504, "700 K": 466}, "D3(BJ)_dispersion's_part_of_PBE0's_value_kJ_per_mol": 6.6}, "the_broken_bond_in_PBE0-D3(BJ)": {"ligand": "OAc", "binds": "by 2 of its 2 possible donor atoms", "distances_Å": {"Al–O": [1.917, 1.918]}, "sum_of_those_bonds'_orders": 0.79, "ligand's_intrinsic_charge_e": -0.48, "ligand's_Bader_charge_e": -0.88, "electronic_energy_to_part_the_unrelaxed_fragments_kJ_per_mol": 581, "their_relaxation_afterwards_kJ_per_mol": {"the rest": -3, "the ligand": -8}}, "ceilings_on_the_rate": {"method": "A rough ceiling, as no path was searched: the equilibrium constant, times the rate at which the two products would rejoin if every collision of hard spheres 5 Å across did so, and at most kT/h. A barrier to rejoining, a change of spin or the need to line up makes the real rate lower, perhaps by powers of ten. It's the forward rate alone, in the high-pressure limit, so a small molecule at a reactor's pressure can be far slower, and a surface far faster. The rates aren't checked against measurements, and an error of 10 kJ/mol changes one 8-fold at 300 °C. The methods share their entropies, whose error can be tenfold too, and isn't in the spread.", "200 °C": {"log10_of_the_rate_per_s": {"ωB97M-V": -46.4, "PBE0-D3(BJ)": -41.6, "r²SCAN-D4": -40.4, "ωB97M(2)": -45.2, "CCSD(T)": -45.5}, "spread_across_methods_in_powers_of_ten": 5.9, "in_ωB97M-V": {"set_by": "the products' parting", "ΔH_kJ_per_mol": 599, "log10_of_the_prefactor_of_exp(−ΔH/RT)_per_s": 19.7}}, "300 °C": {"log10_of_the_rate_per_s": {"ωB97M-V": -34.9, "PBE0-D3(BJ)": -31.0, "r²SCAN-D4": -30.0, "ωB97M(2)": -33.9, "CCSD(T)": -34.2}, "spread_across_methods_in_powers_of_ten": 4.9, "in_ωB97M-V": {"set_by": "the products' parting", "ΔH_kJ_per_mol": 598, "log10_of_the_prefactor_of_exp(−ΔH/RT)_per_s": 19.6}}, "400 °C": {"log10_of_the_rate_per_s": {"ωB97M-V": -26.8, "PBE0-D3(BJ)": -23.4, "r²SCAN-D4": -22.6, "ωB97M(2)": -26.0, "CCSD(T)": -26.2}, "spread_across_methods_in_powers_of_ten": 4.2, "in_ωB97M-V": {"set_by": "the products' parting", "ΔH_kJ_per_mol": 597, "log10_of_the_prefactor_of_exp(−ΔH/RT)_per_s": 19.6}}}, "species": [{"species": "AlMe2(OAc)", "name": "(acetato)dimethylaluminium", "formula": "C4H9AlO2", "spin": "singlet", "starts_relaxed": {"by the learned potential": 24, "by DFT, until clearly higher": 1}, "in_PBE0-D3(BJ)": {"bonds_to_the_centre": [{"ligand": "Me", "count": 2, "distances_Å": {"Al–C": 1.947}, "bond_order": 0.81, "relaxed_force_constant_N_per_m": 236, "ligand's_intrinsic_charge_e": -0.4}, {"ligand": "OAc", "count": 1, "binds": "by 2 of its 2 possible donor atoms", "distances_Å": {"Al–O": [1.917, 1.918]}, "sum_of_those_bonds'_orders": 0.79, "ligand's_intrinsic_charge_e": -0.48}], "angles_degrees": {"C–Al–C": [125], "C–Al–O": [112], "O–Al–O": [69]}, "centre's_charge_e": {"intrinsic": 1.28, "Bader": 2.39}, "dipole_moment_D": 2.21, "highest_filled_level_eV": -7.49, "orbital_gap_eV": 7.0, "zero_point_energy_kJ_per_mol": 324.1, "entropy_at_298_K_J_per_mol_K": 406, "strongest_harmonic_infrared_bands_[cm⁻¹,km/mol]": [[731, 182], [747, 221], [1446, 70], [1549, 295], [1586, 239]], "atoms_Å": "Al 0.000 0.000 0.000; C 0.327 -1.711 0.869; H 1.388 -1.843 1.103; H -0.217 -1.789 1.815; H 0.023 -2.557 0.247; C 0.402 1.741 0.771; H 1.468 1.841 0.996; H 0.131 2.563 0.104; H -0.134 1.893 1.712; O 0.345 -0.062 -1.886; C -0.912 -0.043 -2.060; C -1.518 -0.103 -3.414; O -1.629 0.007 -1.012; H -1.796 -1.140 -3.616; H -2.424 0.498 -3.446; H -0.803 0.220 -4.167"}}, {"species": "AlMe2", "name": "dimethylaluminium", "formula": "C2H6Al", "spin": "doublet", "⟨S²⟩_in_ωB97M-V": 0.751, "starts_relaxed": {"by the learned potential": 16, "by DFT, until clearly higher": 1}, "in_PBE0-D3(BJ)": {"bonds_to_the_centre": [{"ligand": "Me", "count": 2, "distances_Å": {"Al–C": 1.969}, "bond_order": 0.87, "relaxed_force_constant_N_per_m": 207, "ligand's_intrinsic_charge_e": -0.38}], "angles_degrees": {"C–Al–C": [118]}, "centre's_charge_e": {"intrinsic": 0.76, "Bader": 1.49}, "centre's_intrinsic_spin_population": 0.82, "dipole_moment_D": 0.43, "highest_filled_level_eV": -4.98, "orbital_gap_eV": 3.22, "zero_point_energy_kJ_per_mol": 182.5, "entropy_at_298_K_J_per_mol_K": 312, "strongest_harmonic_infrared_bands_[cm⁻¹,km/mol]": [[672, 60], [738, 74], [1185, 15], [3021, 20], [3096, 20]], "atoms_Å": "Al 0.000 0.000 0.000; C 1.318 0.238 1.444; H 0.907 0.658 2.362; H 1.767 -0.732 1.685; H 2.128 0.891 1.100; C 0.656 -0.666 -1.733; H 1.182 -1.616 -1.586; H -0.125 -0.820 -2.479; H 1.383 0.043 -2.143"}}, {"species": "OAc", "name": "the neutral radical of the acetato ligand", "formula": "C2H3O2", "smiles": "CC([O])=O", "spin": "doublet", "⟨S²⟩_in_ωB97M-V": 0.757}], "notes_on_the_results": {"doubts": ["The DFT code warned of OAc in CCSD(T) (other roots, reference not lowest), so that method's value is less sure."]}, "run_times": ["search over shapes, conformers and spins, with the learned potential OrbMol-v2, 3 runs (7 to 16 atoms): 19 to 92 s each on 4 vCPUs (AMD EPYC).", "PBE0-D3(BJ) relaxations and vibrations, in the DFT code (16 atoms): 121 s on 8 vCPUs (AMD EPYC).", "single points in four functionals, with PBE0's charges and bond orders, in the DFT code (16 atoms): 70 s on 8 vCPUs (AMD EPYC).", "PBE0-D3(BJ) relaxations and vibrations, in the DFT code, 2 runs (7 to 9 atoms): 30 to 73 s each on 4 vCPUs (AMD EPYC).", "single points in four functionals, with PBE0's charges and bond orders, in the DFT code, 2 runs (7 to 9 atoms): 21 to 47 s each on 4 vCPUs (AMD EPYC).", "CCSD(T) in a triple-zeta basis, and MP2 in a quadruple-zeta one, in the DFT code (16 atoms): 114 s on 16 vCPUs (AMD EPYC).", "CCSD(T) in a triple-zeta basis, and MP2 in a quadruple-zeta one, in the DFT code, 3 runs (7 to 9 atoms): 18 to 77 s each on 8 vCPUs (AMD EPYC, Intel Xeon).", "PBE0-D3(BJ) single points of the two unrelaxed fragments, in the DFT code (9 atoms): 9 s on 4 vCPUs (AMD EPYC)."]}